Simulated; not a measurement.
{"formula": "Rb2CuMgF6", "space_group": "P4/mmm", "property": "band gap", "method": {"name": "HSE06, without phonons or spin–orbit coupling", "program": "dft", "known_error": "In our tests on 44 magnetic insulators of 3d metals, HSE06 missed the measured gap, mostly an edge of absorption, by 0.7 eV on average, and was usually too wide."}, "notes": ["The least direct gap is taken within one spin.", "The remaining notes are on the crystal's structure and ground state.", "Without a U, r²SCAN can turn an insulating oxide or halide with moments into a metal.", "r²SCAN can give a metal moments that are too large, or that the real one lacks, and can choose the wrong order."], "caution": "The crystal's structure or ground state is in some doubt; see the notes after the results.", "structure": {"cell": {"a": 4.084, "c": 8.078}, "sites": [["Rb", "2g", 0, 0, 0.2465], ["Cu", "1c", 0.5, 0.5, 0], ["Mg", "1d", 0.5, 0.5, 0.5], ["F", "2e", 0, 0.5, 0.5], ["F", "2f", 0, 0.5, 0], ["F", "2h", 0.5, 0.5, 0.2494]], "relaxed_in": "r²SCAN", "starting_structure": "a calculated one, made by putting other elements into a structure from the Materials Project or the Crystallography Open Database and relaxing it with the learned potential PET-OMat"}, "values": {"band_gap_eV": 2.44, "gap_type": "indirect", "valence_top_at": "M", "conduction_bottom_at": "Γ", "least_direct_gap_eV": 3.18, "least_direct_gap_at": "A", "sizes_of_the_largest_moments_within_atomic_spheres_μB": {"Cu": 0.86}}, "ground_state": {"method": "r²SCAN", "program": "dft", "energy_above_hull_meV_per_atom": 25, "band_gap_eV": 0.0, "magnetic_order": "ferromagnetic", "kind_of_order_is_decided_in_this_method": false}, "notes_on_the_results": {"notes": ["Both edges belong to the minority spin.", "The structure was relaxed as a metal's, since r²SCAN leaves it no gap.", "The remaining notes are on the crystal's structure and ground state.", "The magnetic order is undecided, since the lowest states are too close to rank with confidence.", "The Cu ions lie on a symmetry axis and, by a rough count from the net moment, may have their d level partly filled, and no run started from a Jahn–Teller distortion that alternates from ion to ion. So r²SCAN could have missed a gap that needs such a distortion, or an order of the orbitals or charges."]}, "run_times": {"this_property": ["HSE06 single point with band energies (10 atoms, 128 k-points, bands at 1 k-point, spin-polarised): 33 s on 16 vCPUs (Intel Xeon)."]}}